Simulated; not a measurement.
{"formula": "BaZnCoF6", "space_group": "C2/c", "property": "Bader charges", "method": {"name": "r²SCAN+U (U = 2.3 eV on Co), with Bader's analysis of the density", "program": "our DFT code", "known_error": "In our tests on over 100 crystals, our DFT code's and VASP's mean charges of an element differed by 0.01 e in the median, and by about 0.3 e at most, in perchlorates, where our DFT code's match a calculation with all the electrons."}, "notes": ["A Bader charge is not an oxidation state: in a salt it's usually smaller, and in an alloy it also counts how the atoms share the space.", "Our own script averages the atoms' charges, and gives any maximum of the density on a bond between two like atoms of a non-metal or metalloid to those atoms.", "The remaining notes are on the crystal's structure and ground state.", "The crystal's structure is within 0.1 Å of space group P-31c.", "In our tests on five chlorides and bromides, the gap in r²SCAN with a U was up to 1.5 eV too narrow. We have tested no fluoride, whose gap may be several eV too narrow.", "r²SCAN+U can choose the wrong magnetic order, or give one to a crystal that really has none.", "With a U, an order of the d orbitals can distort a crystal far more than it really does."], "caution": "The crystal's structure or ground state is in some doubt; see the notes after the results.", "values": {"mean_charges_e": {"Ba": 1.77, "Zn": 1.51, "Co": 1.54, "F": -0.8}, "mean_basin_volumes_Å3": {"Ba": 26.1, "Zn": 8.6, "Co": 9.3, "F": 15.7}}, "structure": {"cell": {"a": 5.361, "b": 9.357, "c": 11.15, "beta": 90.06}, "sites": [["Ba", "4a", 0, 0, 0], ["Zn", "4e", 0, 0.3345, 0.25], ["Co", "4e", 0, 0.6669, 0.25], ["F", "8f", 0.1158, 0.4994, 0.3541], ["F", "8f", 0.1855, 0.1888, 0.3522], ["F", "8f", 0.1883, 0.1879, 0.852]], "relaxed_in": "r²SCAN+U (U = 2.3 eV on Co)", "starting_structure": "a calculated one from the Alexandria database"}, "ground_state": {"method": "r²SCAN+U", "program": "our DFT code", "energy_above_hull_meV_per_atom": 29, "magnetic_order": "ferromagnetic", "kind_of_order_is_decided_in_this_method": false}, "notes_on_the_results": {"notes": ["The remaining notes are on the crystal's structure and ground state.", "The crystal's relaxation began in space group P-31c with 18 atoms in the primitive cell, and didn't keep that symmetry.", "The magnetic order is undecided, since the lowest states are too close to rank with confidence."]}, "run_times": {"this_property": ["Our DFT code, r²SCAN+U single point with Bader charges (18 atoms, 147 k-points, spin-polarised): 39 s on 16 vCPUs (AMD EPYC)."]}}